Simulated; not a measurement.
{"formula": "Na3UGe2Te6", "space_group": "C2/m", "property": "effective masses", "method": {"name": "r²SCAN+rVV10 without spin–orbit coupling or phonons, as the bare bands' conductivity masses, averaged over each edge's carriers at 300 K", "program": "The DFT code and BoltzTraP2 26.3.1"}, "notes": ["A carrier's mass is the harmonic mean over directions.", "The distance to the next band is the least at one k-point, among the states within 0.1 eV of the edge.", "The moments are held in their order, which a real crystal may have lost at 300 K. Another order, even of nearly the same energy, can halve or double a heavy mass.", "Values are capped at 50 mₑ. A heavier mass is only rough, and the interpolation's noise can make it far too light.", "In reality an actinide's 5f bands are much changed by spin–orbit coupling and by correlation, which are left out, so the figures for any edge that is made of them are only a rough guide.", "The remaining notes are on the crystal's structure and ground state.", "A partly filled 5f shell has several states in r²SCAN, and a calculation can end in one that is up to 0.1 eV per atom above the lowest, with another gap and another ranking of the magnetic orders.", "The ground state's moments on uranium are the spins alone, without the orbital moments that spin–orbit coupling brings. The real moments on uranium, and their order, may be quite different, or they may vanish.", "With moments on an open 5f shell, the gap in r²SCAN+rVV10 was typically one to two thirds of HSE06's in our tests, both without spin–orbit coupling, which may narrow them.", "r²SCAN+rVV10 can choose the wrong magnetic order, or give one to a crystal that really has none."], "caution": "Some of these results are doubtful; see the notes after them.", "structure": {"cell": {"a": 7.547, "b": 13.076, "c": 7.686, "beta": 109.07}, "sites": [["Na", "2a", 0, 0, 0], ["Na", "4g", 0, 0.3318, 0], ["U", "2d", 0, 0.5, 0.5], ["Ge", "4h", 0, 0.1663, 0.5], ["Te", "4i", 0.2421, 0, 0.7241], ["Te", "8j", 0.241, 0.3337, 0.7243]], "relaxed_in": "r²SCAN+rVV10", "starting_structure": "a calculated one from the Alexandria database"}, "values": {"electron_mass_mₑ": 6.1, "electron_masses_by_direction_mₑ": {"along a": 2.6, "along b": 10, "normal to the ab plane": "over 50"}, "electron_density_of_states_mass_mₑ": 8.9, "effective_density_of_conduction_states_at_300_K_per_cm3": 6.7e+20, "distance_to_the_next_conduction_band_of_its_spin_eV": 0.0, "hole_mass_mₑ": 0.9, "hole_masses_by_direction_mₑ": {"along a": 0.59, "along b": 0.78, "normal to the ab plane": 2.6}, "hole_density_of_states_mass_mₑ": 1.8, "effective_density_of_valence_states_at_300_K_per_cm3": 6.2e+19, "distance_to_the_next_valence_band_of_its_spin_eV": 0.0}, "ground_state": {"method": "r²SCAN+rVV10", "program": "dft", "energy_above_hull_meV_per_atom": 47, "magnetic_order": "antiferromagnetic"}, "notes_on_the_results": {"notes": ["Electrons: 2.62 mₑ along a, 10.2 along b and 81 normal to the ab plane, with a harmonic mean of 6.09. Their density-of-states mass, with all bands and valleys, is 8.90 mₑ. At the edge's own wavevector, the next band of its spin lies 0.06 eV higher. Among the states within 0.1 eV of the edge, that vertical distance falls to zero.", "The magnetic cell is twice as large as the crystal's primitive cell. That folds the bands, so the next band can be the same one, brought from another wavevector.", "The remaining notes are on the crystal's structure and ground state.", "The ground state's band edges weren't searched for again with spin–orbit coupling, so its gap with that may be too wide."], "on_the_method": {"known_error": "We have no test on magnets or on bands as narrow as its electrons', whose masses depend strongly on the functional, and whose real carriers often hop as small polarons."}}, "run_times": {"this_property": ["r²SCAN+rVV10 single point with band energies, 7 runs (24 atoms, 75 k-points, spin-polarised): from 19 s (bands at 2 k-points) to 6.0 min (bands at 320 k-points) on 16 vCPUs, summing to 23 min.", "BoltzTraP2, band interpolation and Boltzmann transport (24 atoms, 14 bands, 569 irreducible k-points): 14 s on 4 vCPUs (AMD EPYC).", "Together these used 6.1 vCPU-hours."]}}